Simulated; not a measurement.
{"step": "MoO2Br2* + Si(CH3)3* → MoO2Br* + SiBr(CH3)3*", "face": "Mo(110)", "about": "Part of a network of reactions for the thermal atomic layer deposition of Mo on itself. The slab was cut from the crystal at rev-vdW-DF2's lattice (a = 3.149 Å), and is 6.7 Å thick, with its lowest 50% of atoms held. In rev-vdW-DF2's tests of this slab with Cl, CO and an adatom, a finer k-mesh than the energies' moved an energy of adsorption by up to 0.03 eV (1.5%), a wider cell (where the site was the same) by 0.02 eV (0.8%), and more held layers by 0.02 eV (0.9%), where the percentages are of those energies' mean size. ", "method": "Plane-wave PAW DFT in our DFT code. rev-vdW-DF2 made the structures and vibrations, from starts that learned potentials proposed, and r²SCAN+rVV10, optB88-vdW and RPBE are single points on those structures. optB88-vdW is close kin to rev-vdW-DF2, so their agreement shows little, and RPBE has no dispersion, so it binds large fragments too weakly. A star marks what is adsorbed. Each fragment is alone in its cell on a clean face, where a film that grows is crowded and rough. Energies are electronic, with no zero-point energy unless they say so. The slab is Mo64, with its lowest 32 atoms held, in a cell of 1.12 nm² by 27.5 Å, with a dipole correction. Its k-mesh is 2×2 shifted for structures and 3×3 for energies, which are extrapolated from a Gaussian smearing of 0.2 eV. Each energy had a search for lower electronic states. rev-vdW-DF2's also tested for a magnet, and the other methods have spin only where it found one. Wavenumbers are with the slab held still, so by the reduced mass the stretch of a bond to one of its atoms is too low, by up to about half where that atom is much the lighter. Reactants and products are each at their lowest found, and apart, from runs that aren't among those timed here. For a metal complex that any cycle doses, a whole silane, H2, O2, O3 and N2O, that is only among the forms in which it lands from the gas. Atoms count as bonded within 1.22 times the sum of their covalent radii plus 0.1 Å, and hollows of different stacking aren't told apart.", "search": "The learned potential PET-MAD began 36 scans and 80 guesses with the bonds half made, and refined the lowest. Another learned potential climbed from 32 copies of the lowest tops. DFT tried 3 of the lowest paths, and a lower one may exist. Moves between sites and conformers are taken to be faster than the step. One calculator jumped between all these structures, which is the likely cause of any warning on its trajectory's energy.", "known_errors": ["Against 15 barriers of small molecules on Ru, Rh, Ir and NiAl, derived from measurements (three are those of functionals that match molecular beams, one of them RPBE), the mean absolute error was 0.41 eV (46% of the mean size) in rev-vdW-DF2, 0.50 (55%) in r²SCAN+rVV10, 0.35 (39%) in optB88-vdW and 0.16 (18%) in RPBE. On average rev-vdW-DF2 put the 7 from the gas 0.56 eV (77%) too low, the 5 splittings on the surface 0.29 eV (31%) too low and the 3 recombinations 0.28 eV (22%) too high. In rev-vdW-DF2, 29 differences between them of over 0.2 eV (0.87 on average) were 58% off, and 86% had the right sign. So rev-vdW-DF2 missed our pass mark (0.2 eV and 25%, with differences under 50% off and 85% right in sign). RPBE met it. Trends between faces are barely tested. No measured case had a halogen, a precursor or a large ligand, or was on Mo or a silicide.", "In all 26 whole reactions that were checked against tabulated enthalpies (of metal halides, carbonyls and RuO₄), all four methods put the way from the gaseous precursor to the film too far uphill, by a mean 1.6 to 1.9 eV a molecule (47% to 57% of the mean size). Their spread doesn't show this error, and how it's shared among the steps is unknown.", "A random 162 steps were searched again on PET-MAD alone, about three times as hard and from another seed. In rev-vdW-DF2 its top was over 0.1 eV lower (about 14% of a typical barrier) in 24, and that much higher in 11. Only 10 of the lower ones were converged saddles that lead to the products, and those were at most 0.5 eV lower.", "As a test of the program alone, VASP made r²SCAN+rVV10 single points on the same structures for 1099 steps of smaller fragments without spin. Its barriers differed from our DFT code's by a mean 0.004 eV (0.6% of their mean size), and by at most 0.03."], "outcome": "The top is a saddle that was converged on DFT's forces, with a negative curvature along its mode. DFT relaxations from its two sides gave the structures before and after it. Those could stop at 0.05 eV/Å, so either may be a shelf and no true minimum. It's the highest point of a path of several stages, not all of which DFT followed.", "top_above_the_reactants_eV": {"rev-vdW-DF2": 2.33, "r²SCAN+rVV10": 2.57, "optB88-vdW": 2.08, "RPBE": 1.64, "range": "0.93 eV, 43% of their mean size (0.49 eV without RPBE)"}, "reaction_energy_eV": {"rev-vdW-DF2": 1.54, "r²SCAN+rVV10": 1.69, "optB88-vdW": 1.36, "RPBE": 0.92, "range": "0.77 eV, 56% of their mean size (0.33 eV without RPBE)", "signs": "agree"}, "rates": {"about": "By transition-state theory, at kT/h over the highest in free energy of the top and the two sides, with no tunnelling, diffusion or count of equivalent paths. Where two fragments meet, a constant is per site, and is to be multiplied by both coverages. The adsorbate's atoms vibrate harmonically on a rigid slab, with imaginary modes and those under 50 cm⁻¹ raised to that, which understates the entropy of what is loosely bound.", "°C": [200, 300, 400], "forward": {"rev-vdW-DF2_zero_point_change_to_the_top_eV": 0.04, "rev-vdW-DF2_prefactor_over_the_top_at_300_°C_per_s": "1.1e+14", "log10_rate_constant_per_s": {"rev-vdW-DF2": [-11.2, -6.8, -3.6], "r²SCAN+rVV10": [-13.8, -8.9, -5.4], "optB88-vdW": [-8.6, -4.6, -1.8], "RPBE": [-3.9, -0.7, 1.5], "range": [9.9, 8.2, 6.9], "range_without_RPBE": [5.2, 4.3, 3.6]}}, "backward": {"rev-vdW-DF2_zero_point_change_to_the_top_eV": 0.01, "rev-vdW-DF2_prefactor_over_the_top_at_300_°C_per_s": "3.1e+12", "log10_rate_constant_per_s": {"rev-vdW-DF2": [4.0, 5.5, 6.5], "r²SCAN+rVV10": [3.0, 4.7, 5.8], "optB88-vdW": [4.7, 6.0, 7.0], "RPBE": [4.7, 6.0, 7.0], "range": [1.7, 1.3, 1.2], "range_without_RPBE": [1.7, 1.3, 1.2]}}}, "in_rev-vdW-DF2": {"apart": {"MoO2Br2*": "Mo to 4 Mo; Br to 3 Mo; Br to 2 Mo; O to 2 Mo; O to 3 Mo", "Si(CH3)3*": "C to 1 Mo (×2); H to 1 Mo (×2); Si to 3 Mo", "MoO2Br*": "Mo to 4 Mo; Br to 1 Mo; O to 3 Mo (×2)", "SiBr(CH3)3*": "Br to 2 Mo"}, "along_the_path": {"before": {"eV_against_the_top_on_the_structures_mesh": -0.43, "parting_Mo1–Br2_Å": 2.72, "forming_Br2–Si10_Å": 2.36, "bonded": "Mo to 4 Mo; Br to 2 Mo; O to 2 Mo; O to 3 Mo"}, "top": {"eV_against_the_top_on_the_structures_mesh": 0.0, "parting_Mo1–Br2_Å": 3.86, "forming_Br2–Si10_Å": 2.32, "bonded": "Mo to 3 Mo; Br to 2 Mo; O to 2 Mo; O to 3 Mo"}, "after": {"eV_against_the_top_on_the_structures_mesh": -0.33, "parting_Mo1–Br2_Å": 4.48, "forming_Br2–Si10_Å": 2.4, "bonded": "Mo to 3 Mo; Br to 2 Mo (×2); O to 2 Mo; O to 3 Mo"}}, "at_the_top": {"bonds_to_the_slab_Å": {"Mo1–Mo(s)": [2.26, 2.8, 2.88], "Br3–Mo(s)": [2.79, 2.81], "O4–Mo(s)": [2.05, 2.16], "O5–Mo(s)": [2.11, 2.13, 2.21]}, "own_bonds_Å": {"Mo1–Br3": 2.72, "Mo1–O4": 2.01, "Mo1–O5": 2.09, "Br2–Si10": 2.32, "C6–Si10": 1.86, "Si10–C11": 1.87, "Si10–C15": 1.86}, "bader_charge_e": -1.87, "bader_charges_e": {"Mo1": 0.9, "Br2": -0.69, "Br3": -0.56, "O4": -1.07, "O5": -1.12, "C6": -0.75, "Si10": 2.7, "C11": -0.72, "C15": -0.75}, "work_function_eV": {"clean": 4.84, "with_it": 3.77}, "d_band_centre_of_the_bonded_atoms_when_clean_eV": -0.21, "largest_move_of_a_slab_atom_Å": 0.2, "wavenumbers_cm-1": "31i 26 31 45 48 59 61 62 90 110 148 156 159 162 165 170 195 214 219 227 258 298 325 383 392 421 508 609 676 680 683 748 751 827 847 848 1239 1239 1247 1380 1387 1392 1397 1405 1414 2905 2910 2941 2978 2981 3013 3017 3029 3033", "structure_Å": "Mo1 0.00 0.00 1.91; Br2 0.61 -3.60 3.17; Br3 2.56 0.74 2.44; O4 -1.43 -1.40 1.75; O5 -1.55 1.31 1.40; C6 -2.70 -3.56 3.91; H7 -2.60 -2.47 3.98; H8 -2.95 -3.81 2.87; H9 -3.54 -3.89 4.55; Si10 -1.15 -4.44 4.43; C11 -0.67 -4.07 6.20; H12 0.30 -4.52 6.46; H13 -0.60 -2.99 6.38; H14 -1.43 -4.49 6.88; C15 -1.19 -6.27 4.08; H16 -0.25 -6.77 4.34; H17 -2.01 -6.75 4.65; H18 -1.38 -6.46 3.01; Mo(s) -2.10 -0.39 0.10; Mo(s) -0.14 2.22 0.09; Mo(s) 0.89 -0.39 -0.13; Mo(s) 2.55 2.24 0.07; Mo(s) 3.58 -0.36 0.10; Mo(s) -1.01 -2.84 0.18; Mo(s) -2.91 2.23 0.07"}}, "notes": ["SiBr(CH3)3* is taken as it lands from the gas, with no full bond from its Si to the slab. A form with one may be much lower, and may be the one in which it lands on another face."], "run_times": ["a search for a fragment's poses with the learned potential PET-MAD (69 atoms): 492 s on 16 vCPUs (AMD EPYC).", "a search for a step's saddles with the learned potential PET-MAD (82 atoms): 2,481 s on 16 vCPUs (Intel Xeon).", "rev-vdW-DF2 search for a saddle and its ends in our DFT code, with the learned potential PET-MAD choosing the steps (82 atoms): 6,785 s on 16 vCPUs (AMD EPYC).", "rev-vdW-DF2 relaxation of a slab in our DFT code (64 atoms): 29 s on 16 vCPUs (AMD EPYC).", "rev-vdW-DF2 single point on a slab in our DFT code, with a search for lower electronic states, 3 runs (64 to 82 atoms): 26 to 520 s each on 16 vCPUs (AMD EPYC).", "r²SCAN+rVV10 single point on a slab in our DFT code, with a search for lower electronic states, 2 runs (64 to 82 atoms): 130 to 213 s each on 16 vCPUs (AMD EPYC).", "optB88-vdW single point on a slab in our DFT code, with a search for lower electronic states, 2 runs (64 to 82 atoms): 62 to 259 s each on 16 vCPUs (AMD EPYC, Intel Xeon).", "RPBE single point on a slab in our DFT code, with a search for lower electronic states, 2 runs (64 to 82 atoms): 35 to 81 s each on 16 vCPUs (AMD EPYC, Intel Xeon).", "searches for saddles and their ends with a learned potential, and not DFT (82 atoms): 10 s on one shared H100.", "rev-vdW-DF2 force constants of an adsorbate by finite differences in our DFT code, 3 runs (82 atoms): 926 to 1,267 s each on 16 vCPUs (AMD EPYC, Intel Xeon)."]}